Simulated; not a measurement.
{"formula": "Zr2Cr3Mn", "space_group": "C2/m", "property": "magnetic ordering temperature, exchange couplings and magnons", "method": {"name": "r²SCAN linear response, with a classical Monte Carlo", "program": "The DFT code and UppASD 6.0.2"}, "notes": ["The spins are turned slightly, with all the electrons free to relax, and the energy is mapped on E = −Σ J e·e over pairs of unit vectors, so a positive J favours parallel spins.", "The Curie–Weiss temperature is much rougher than an ordering temperature, and can have the wrong sign where couplings compete.", "A coupling's neighbours are the number of such pairs that an atom of its first site has, on average.", "An element's sites are numbered as they come in the structure.", "The remaining notes are on the crystal's structure and ground state.", "r²SCAN puts the magnetic metals Cr, Fe and Co too low in energy beside many of their compounds, so one that has been made can seem unstable, most of all where that element is among its competing phases.", "r²SCAN can give a metal moments that are too large, or that the real one lacks, and can choose the wrong order.", "r²SCAN's large moments on Cr made several metals' volumes over 5% too large in our tests."], "caution": "Some of these results are doubtful; see the notes after them.", "values": {"curie_temperature_K": 1170, "mean_field_temperature_K": 2120, "curie_weiss_temperature_K": -1860, "model_keeps_the_order": true, "magnon_bandwidth_meV": 646, "mean_spins_with_what_they_induce_μB": {"Cr2": 2.06, "Cr1": 2.07, "Mn": 2.08}, "chief_couplings": [{"pair": "Cr2–Cr1", "distance_Å": 2.57, "neighbours": 2, "spins": "opposed", "J_meV": -159.3}, {"pair": "Cr2–Mn", "distance_Å": 2.57, "neighbours": 2, "spins": "opposed", "J_meV": -139.7}, {"pair": "Cr2–Mn", "distance_Å": 5.56, "neighbours": 2, "spins": "opposed", "J_meV": 10.6}, {"pair": "Cr1–Mn", "distance_Å": 2.66, "neighbours": 2, "spins": "parallel", "J_meV": 15.5}, {"pair": "Cr2–Cr2", "distance_Å": 2.69, "neighbours": 2, "spins": "parallel", "J_meV": -37.5}, {"pair": "Cr2–Cr2", "distance_Å": 5.14, "neighbours": 4, "spins": "parallel", "J_meV": 13.3}, {"pair": "Cr2–Cr2", "distance_Å": 5.14, "neighbours": 2, "spins": "parallel", "J_meV": -8.3}, {"pair": "Cr2–Cr2", "distance_Å": 5.14, "neighbours": 2, "spins": "parallel", "J_meV": -4.2}, {"pair": "Cr2–Cr2", "distance_Å": 5.37, "neighbours": 2, "spins": "parallel", "J_meV": -19.6}]}, "structure": {"cell": {"a": 8.769, "b": 5.373, "c": 5.32, "beta": 127.34}, "sites": [["Zr", "4i", 0.3749, 0, 0.6242], ["Cr", "2a", 0, 0, 0], ["Cr", "4e", 0.25, 0.25, 0], ["Mn", "2c", 0, 0, 0.5]], "relaxed_in": "r²SCAN", "starting_structure": "a calculated one from the Alexandria database"}, "ground_state": {"method": "r²SCAN", "program": "dft", "energy_above_hull_meV_per_atom": 76, "magnetic_order": "ferrimagnetic", "kind_of_order_is_decided_in_this_method": null}, "notes_on_the_results": {"notes": ["In this calculation it is a metal.", "All of one atom's couplings add up to: Cr2 +494, Cr1 +655, Mn +523 meV. In such a sum each counts as positive where it favours this order. The model fades them out between 12 and 24 Å, and each sum is of the faded ones, though the chief couplings are given whole. In the model, parallel spins lie 512 meV per spin above this order, with the structure held.", "In the model this order is stable against every small turn, so no spiral, canting or other order lies lower.", "Couplings that oppose this order cancel 32% of those that favour it. The Monte Carlo's figure is sensitive to errors in that share.", "The magnons are from linear spin-wave theory without anisotropy, and long waves travel at 120 km/s in the fastest direction and 86 in the slowest. The higher magnons would be broadened by the electrons' spin flips.", "The response is on a k-mesh of 945 points, with a smearing of 0.1 eV.", "A metal's distant couplings converge slowly. In our test on 142 metals of up to 16 atoms, by the force theorem, a k-mesh 1.5 times as fine, with the couplings faded out by 36 Å, changed the mean-field temperature by a median 1%. It changed those stiffnesses and magnon speeds that we would give as values by a median 3%, and one in ten by over 14%, and it reversed the order's stability against small turns in 9 of the metals.", "The remaining notes are on the crystal's structure and ground state.", "Whether the kind of order is decided isn't given, since it didn't pass our checks.", "The crystal's relaxation began in space group R-3m with 6 atoms in the primitive cell, and didn't keep that symmetry."]}, "run_times": {"this_property": ["r²SCAN single point (6 atoms, 144 k-points, spin-polarised, light settings): 5 s on 4 vCPUs (AMD EPYC).", "r²SCAN single point with exchange couplings (6 atoms, 945 k-points, spin-polarised): 8.6 min on 8 vCPUs (Intel Xeon).", "UppASD, classical Heisenberg Monte Carlo temperature scan with the model's ground state and spin waves (4 spins and 4,694 couplings per cell, supercells of some thousands of spins): 9.3 min on 4 vCPUs (AMD EPYC).", "Together these used 1.8 vCPU-hours."]}}